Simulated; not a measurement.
{"formula": "NaBa3RuO6", "space_group": "R-3c", "property": "orbital make-up of the electronic states", "method": {"name": "r²SCAN, with Löwdin's projections of the states", "program": "our DFT code", "known_error": "In our tests on 61 crystals, our DFT code and VASP agreed within 0.05 eV on a centre and 1 point on a share nine times in ten, but another choice of orbitals often changes a share by 10 to 60% of itself, and typically moves a centre by 0.1 eV, or by 0.3 for an early metal's d and 0.7 for a metal's p."}, "notes": ["Our DFT code projects the states on free atoms' orbitals, made orthogonal by Löwdin's method, and our own script averages over energy, so counts and shares are approximate.", "A shell's centre is the mean energy of the middle 80% of its filled states, over all its element's atoms, and its marks are the means around their 10% and 90% points. Its count includes its share of the bonds, so a formally empty shell has one too.", "What a shell has below the lowest energy that is counted, as in the 2s bands of N, O and F, is left out, so its count can be short.", "Energies are from the valence-band top, and states are counted down to −12 eV, or −17 for Ba 5p. A shell may have gaps between its marks, so its centre is a mean and needn't be a level. Weight in a distant band can pull a mark far out, and the centre too.", "The shares of the highest filled and the lowest empty state are means over any states that are degenerate with them. Those within 0.3 eV can differ, since a flatter band nearby can outweigh that state.", "The rest of the states lies in shells that aren't named, such as most elements' outer s, or in no orbital, as between the atoms. Most metals' empty p shells aren't projected on, so their neighbours' counts and shares take in part of that weight.", "The empty d shell of Ba is projected on for the shares, and not for the counts.", "The d shell of Ba is wide enough to take in part of the neighbours' states, so its weight in the filled states can be too high.", "These states are calculated without spin–orbit coupling, which would split Ba 5p.", "The remaining notes are on the crystal's structure and ground state.", "r²SCAN can choose the wrong magnetic order, or give one to a crystal that really has none."], "caution": "The crystal's structure or ground state is in some doubt; see the notes after the results.", "values": {"filled_shells": {"Ba 5p": {"electrons_per_atom": 5.8, "centre_eV": -11.14, "lower_mark_eV": -11.6, "upper_mark_eV": -10.0}, "Ru 4d": {"electrons_per_atom": 5.6, "centre_eV": -3.79, "lower_mark_eV": -4.9, "upper_mark_eV": -0.1}, "O 2p": {"electrons_per_atom": 5.2, "centre_eV": -2.06, "lower_mark_eV": -4.4, "upper_mark_eV": -0.7}}, "shares_within_0.3_eV_of_the_valence_band_top_percent": {"O 2p": 53, "Ru 4d": 37, "Ba 5d": 5, "the rest": 5}, "shares_within_0.3_eV_of_the_conduction_band_bottom_percent": {"Ru 4d": 60, "O 2p": 30, "Ba 5d": 6, "the rest": 4}, "shares_of_the_highest_filled_state_percent": {"O 2p": 57, "Ru 4d": 35, "Ba 5d": 3, "the rest": 4}, "shares_of_the_lowest_empty_state_percent": {"Ru 4d": 59, "O 2p": 29, "Ba 5d": 8, "the rest": 4}}, "structure": {"cell": {"a": 10.145, "c": 11.867}, "sites": [["Na", "6a", 0, 0, 0.25], ["Ba", "18e", 0.3565, 0, 0.25], ["Ru", "6b", 0, 0, 0], ["O", "36f", 0.0173, 0.1664, 0.4017]], "relaxed_in": "r²SCAN", "starting_structure": "a measured one from the Crystallography Open Database"}, "ground_state": {"method": "r²SCAN", "program": "our DFT code", "energy_above_hull_meV_per_atom": 0, "magnetic_order": "antiferromagnetic"}, "notes_on_the_results": {"notes": ["The highest energy at which Ba 5p holds most of the states is −10.65 eV, and the next band begins 5.60 eV above that.", "The remaining notes are on the crystal's structure and ground state.", "Without a U, the gap in r²SCAN of a compound with moments on an open d shell can be several times too narrow.", "The ground state leaves out spin–orbit coupling, which is strong on Ru, and can change or remove the moments, and with them the order and any gap."]}, "run_times": {"this_property": ["Our DFT code, r²SCAN single point with density of states, 2 runs (22 atoms, 4×4×4 k-mesh, 8×8×8 k-mesh for the density of states, spin-polarised): 58 to 60 s each on 16 vCPUs (AMD EPYC).", "Of these, the runs added for the analysis of the shells (methods run: r²SCAN) used 16 vCPU-minutes.", "Of these, the runs added for the analysis of the band edges (methods run: r²SCAN) used 15 vCPU-minutes.", "A calculation may also rest on runs that weren't added for it."]}}